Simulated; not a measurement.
{"formula": "CaAu7Zn5", "space_group": "Imm2", "property": "Mössbauer parameters", "of": {"nucleus": "197Au"}, "method": {"name": "r²SCAN", "program": "dft", "known_error": "Those of linear gold(I) were 11 to 38% too small, and those of square-planar gold(III) up to 1.9 mm/s off, most of all where the measured one is near zero."}, "notes": ["Spin–orbit coupling is left out, which can move the gradients at and beside Au. In our tests it moved some heavy elements' by next to nothing, and Bi's in Bi₂Se₃ by over half.", "The line was fitted to shifts from −1.47 to +2.45 mm/s, so one outside that range may be further off."], "caution": "Some of these results are doubtful; see the notes after them.", "structure": {"cell": {"a": 5.286, "b": 9.243, "c": 9.085}, "sites": [["Ca", "2a", 0, 0, 0], ["Au", "2a", 0, 0, 0.3335], ["Au", "2a", 0, 0, 0.6586], ["Au", "2b", 0, 0.5, 0.2819], ["Au", "4d", 0, 0.3025, 0.5198], ["Au", "4d", 0, 0.3401, 0.0027], ["Zn", "2b", 0, 0.5, 0.7396], ["Zn", "8e", 0.248, 0.2501, 0.2627]], "relaxed_in": "r²SCAN", "starting_structure": "a calculated one from the Alexandria database"}, "values": {"sites": {"Au1": {"isomer_shift_mm_per_s": null, "quadrupole_splitting_mm_per_s": 1.01, "Vzz_1e21_V_per_m2": 8.66, "asymmetry": 0.77, "Vzz_axis": "along c (along its bonds to Au and Ca)"}, "Au2": {"isomer_shift_mm_per_s": null, "quadrupole_splitting_mm_per_s": 1.1, "Vzz_1e21_V_per_m2": 10.1, "asymmetry": 0.37, "Vzz_axis": "along c (along its bonds to Au and Ca)"}, "Au3": {"isomer_shift_mm_per_s": null, "quadrupole_splitting_mm_per_s": -0.89, "Vzz_1e21_V_per_m2": -8.11, "asymmetry": 0.46, "Vzz_axis": "along b"}, "Au4": {"isomer_shift_mm_per_s": null, "quadrupole_splitting_mm_per_s": -1.49, "Vzz_1e21_V_per_m2": -13.7, "asymmetry": 0.37, "Vzz_axis": "at 31° to its shortest bond (to Zn)"}, "Au5": {"isomer_shift_mm_per_s": null, "quadrupole_splitting_mm_per_s": -0.79, "Vzz_1e21_V_per_m2": -7.24, "asymmetry": 0.39, "Vzz_axis": "at 30° to its shortest bond (to Zn)"}}}, "ground_state": {"method": "r²SCAN", "program": "dft", "energy_above_hull_meV_per_atom": 11, "magnetic_order": "none"}, "notes_on_the_results": {"notes": ["The parameters are for atoms at rest. Velocities are for the γ ray of 77.3 keV. The splitting has the sign of eQVzz, for the ground level's tabulated quadrupole moment Q of +547 mb (Stone, IAEA, INDC(NDS)-0833, 2021). A site's number counts its element's sites in the structure's order.", "At Au1 the isomer shift comes out as +3.39 mm/s.", "At Au1, a coarser mesh of k-points changes the quadrupole splitting by 0.09 mm/s.", "At Au2 the isomer shift comes out as +1.36 mm/s.", "At Au3 the isomer shift comes out as +1.71 mm/s.", "At Au4 the isomer shift comes out as +2.45 mm/s.", "At Au4, a coarser mesh of k-points changes the quadrupole splitting by 0.07 mm/s.", "At Au5 the isomer shift comes out as +1.91 mm/s.", "At Au5, a coarser mesh of k-points changes the quadrupole splitting by 0.08 mm/s.", "By Löwdin's projections in the DFT code, Au1's d orbitals hold 9.78 electrons, and dxy + dx²−y² − (dxz + dyz)/2 − dz² is −0.01, with z along the axis of Vzz; Au2's d orbitals hold 9.79 electrons, and dxy + dx²−y² − (dxz + dyz)/2 − dz² is 0.00, with z along the axis of Vzz; Au4's d orbitals hold 9.76 electrons, and dxy + dx²−y² − (dxz + dyz)/2 − dz² is +0.03, with z along the axis of Vzz. These counts move charge from anions to cations, so they compare only between sites with like neighbours, and to about 0.03 electron. A positive imbalance makes Vzz more positive, but uneven p orbitals, which aren't counted, often outweigh it.", "The isomer shift is against a source in Pt, from the density at the nucleus by a straight line that is fitted to the measured shifts of 12 sites. It misses those by nearly a fifth of their range, so the shift isn't given as a value."]}, "run_times": {"this_property": ["r²SCAN single point with electric field gradients (13 atoms, 864 k-points): 62 s on 4 vCPUs (Intel Xeon).", "r²SCAN single point with electric field gradients on a coarser k-mesh as a check (13 atoms, 384 k-points): 94 s on 4 vCPUs (Intel Xeon).", "r²SCAN single point (13 atoms, 384 k-points): 26 s on 16 vCPUs (AMD EPYC).", "Together these used 17 vCPU-minutes."]}}